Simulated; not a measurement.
{"formula": "KFeMo2O8", "space_group": "P-3m1", "property": "refractive index and optical absorption", "method": {"name": "r²SCAN+U by independent particles, moved to HSE06's gap, without excitons, local fields, phonons or spin–orbit coupling", "program": "dft", "known_error": "We have no test on magnets, and in our tests on 54 other crystals with direct gaps over 1.2 eV, it missed the refractive index measured below the gap by 3% on average."}, "notes": ["In a magnet one shift for all transitions is crude, and those within an ion's own shell, which colour many such crystals, are missing.", "The onsets share the error of HSE06's gap. In our tests on 44 magnetic insulators of 3d metals, HSE06 missed the measured gap, mostly an edge of absorption, by 0.7 eV on average, and was usually too wide.", "The remaining notes are on the crystal's structure and ground state.", "In our tests on oxides, the gap in r²SCAN with a U missed measured ones by 0.5 eV on average, and was about as often too wide as too narrow.", "r²SCAN+U can choose the wrong magnetic order, or give one to a crystal that really has none."], "caution": "Some of these results are doubtful; see the notes after them.", "structure": {"cell": {"a": 5.693, "c": 7.061}, "sites": [["K", "1a", 0, 0, 0], ["Fe", "1b", 0, 0, 0.5], ["Mo", "2d", "1/3", "2/3", 0.252], ["O", "2d", "1/3", "2/3", 0.0081], ["O", "6i", 0.162, 0.838, 0.331]], "relaxed_in": "r²SCAN+U (U = 2.5 eV on Fe and 2.7 eV on Mo)", "starting_structure": "a calculated one from the Materials Project"}, "values": {"refractive_index_at_long_wavelengths": 1.93, "electronic_permittivity": 3.72, "refractive_index_at_589_nm": 1.99, "refractive_index_at_589_nm_by_polarisation": {"across c": 1.98, "along c": 2.0}, "birefringence_at_long_wavelengths": 0.02, "birefringence_at_589_nm": 0.016, "abbe_number": 20, "onset_of_direct_absorption_at_1_per_μm_eV": 4.03, "onset_above_band_gap_eV": 0.15, "onset_of_direct_absorption_at_10_per_μm_eV": 4.28, "direct_absorption_at_589_nm_per_μm": 0, "efficiency_of_an_ideal_solar_cell_0.5_μm_thick_by_direct_absorption_percent": 0.0}, "ground_state": {"method": "r²SCAN+U", "program": "dft", "energy_above_hull_meV_per_atom": 0, "magnetic_order": "antiferromagnetic"}, "notes_on_the_results": {"notes": ["Every transition is moved up by 0.96 eV, which makes the least direct gap 3.88 eV, as in HSE06. That is also its band gap.", "The transition across r²SCAN+U's least direct gap is forbidden or nearly so: its Kane energy 2|p|²/m is under 0.01 eV. The first transition at that point whose mean Kane energy is 1 eV or more lies 2.01 eV higher.", "Some polarisation reaches 1 per μm at 4.01 eV, and at 4.12 eV all of them do, a spread of 0.11 eV. By axis, it is first reached at 4.02 eV across c and 4.12 eV along c.", "Up to 11 eV, the mean ε₂, smoothed, has peaks of 2.9 at 4.6 eV, 5.6 at 6.1 eV, 5.0 at 8.7 eV and 2.9 at 10.5 eV.", "The order of its spins splits polarisations that the given structure makes alike, so the spread of the onsets is unsure, and the birefringence may owe something to that order."]}, "run_times": {"this_property": ["HSE06 single point with band energies (24 atoms, 30 k-points, bands at 7 k-points, spin-polarised): 97 s on 16 vCPUs (AMD EPYC).", "r²SCAN+U single point with independent-particle optics, 2 runs (24 atoms, 144 k-points, spin-polarised): 59 s (1 k-point for the optics, 71 empty bands) and 22 min (111 empty bands) on 16 vCPUs (AMD EPYC).", "Together these used 6.5 vCPU-hours."]}}